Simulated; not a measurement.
{"formula": "Fe5Ni2Pt", "space_group": "I4/mmm", "property": "orbital make-up of the electronic states", "method": {"name": "r²SCAN, with Löwdin's projections of the states", "program": "our DFT code", "known_error": "In our tests on 61 crystals, our DFT code and VASP agreed within 0.05 eV on a centre and 1 point on a share nine times in ten, but another choice of orbitals often changes a share by 10 to 60% of itself, and typically moves a centre by 0.1 eV, or by 0.3 for an early metal's d and 0.7 for a metal's p."}, "notes": ["Our DFT code projects the states on free atoms' orbitals, made orthogonal by Löwdin's method, and our own script averages over energy, so counts and shares are approximate.", "A shell's centre is the mean energy of the middle 80% of its filled states, over all its element's atoms, and its marks are the means around their 10% and 90% points. Its count includes its share of the bonds, so a formally empty shell has one too.", "Energies are from the Fermi level, and states are counted down to −12 eV. A shell may have gaps between its marks, so its centre is a mean and needn't be a level. Weight in a distant band can pull a mark far out, and the centre too.", "Densities of states are of both spins, and are converged to about 5%, except beside narrow peaks and in dips. Those at the Fermi level are averaged over about 0.1 eV, so beside a steep edge they take in its tail.", "The rest of the states lies in shells that aren't named, such as most elements' outer s, or in no orbital, as between the atoms. Most metals' empty p shells aren't projected on, so their neighbours' counts and shares take in part of that weight.", "These states are calculated without spin–orbit coupling, which would split Pt 5d.", "The remaining notes are on the crystal's structure and ground state.", "r²SCAN puts the magnetic metals Cr, Fe and Co too low in energy beside many of their compounds, so one that has been made can seem unstable, most of all where that element is among its competing phases.", "r²SCAN can give a metal moments that are too large, or that the real one lacks, and can choose the wrong order."], "values": {"filled_shells": {"Fe 3d": {"electrons_per_atom": 6.7, "centre_eV": -3.03, "lower_mark_eV": -5.2, "upper_mark_eV": -0.9}, "Ni 3d": {"electrons_per_atom": 8.8, "centre_eV": -2.44, "lower_mark_eV": -4.3, "upper_mark_eV": -1.1}, "Pt 5d": {"electrons_per_atom": 9.0, "centre_eV": -4.16, "lower_mark_eV": -5.9, "upper_mark_eV": -1.7}}, "states_at_the_fermi_level_per_eV_per_atom": 0.59, "mean_states_per_eV_per_atom_in_ranges_from_the_fermi_level": {"−1.5 to 0 eV": 1.05, "−0.3 to 0 eV": 0.6, "0 to 0.3 eV": 0.64, "0 to 1.5 eV": 0.79}, "shares_at_the_fermi_level_percent": {"Fe 3d": 61, "Ni 3d": 15, "Pt 5d": 6, "the rest": 18}, "states_at_the_fermi_level_per_eV_per_atom_of_its_element": {"Fe 3d": 0.58, "Ni 3d": 0.36, "Pt 5d": 0.26}}, "structure": {"cell": {"a": 3.597, "c": 15.031}, "sites": [["Fe", "2a", 0, 0, 0], ["Fe", "8g", 0, 0.5, 0.1344], ["Ni", "4e", 0, 0, 0.2505], ["Pt", "2b", 0, 0, 0.5]], "relaxed_in": "r²SCAN", "starting_structure": "a calculated one from the Alexandria database"}, "ground_state": {"method": "r²SCAN", "program": "our DFT code", "energy_above_hull_meV_per_atom": 29, "magnetic_order": "ferromagnetic"}, "notes_on_the_results": {"notes": ["Within 1.5 eV of the Fermi level the density of states, per eV and atom and averaged over about 0.1 eV, is highest (2.32) at the lower end of that range. Within 1.5 eV of the Fermi level it is lowest (0.49) at +0.40 eV."]}, "run_times": {"this_property": ["Our DFT code, r²SCAN single point with density of states (8 atoms, 10×10×10 k-mesh, 19×19×19 k-mesh for the density of states, spin-polarised): 50 s on 16 vCPUs (AMD EPYC)."]}}